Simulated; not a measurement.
{"formula": "NaAgPuSe3", "space_group": "Cmcm", "property": "Bader charges", "method": {"name": "r²SCAN+rVV10, with Bader's analysis of the density", "program": "our DFT code", "known_error": "In our tests on over 100 crystals, our DFT code's and VASP's mean charges of an element differed by 0.01 e in the median, and by about 0.3 e at most, in perchlorates, where our DFT code's match a calculation with all the electrons."}, "notes": ["A Bader charge is not an oxidation state: in a salt it's usually smaller, and in an alloy it also counts how the atoms share the space.", "Our own script averages the atoms' charges, and gives any maximum of the density on a bond between two like atoms of a non-metal or metalloid to those atoms.", "The values leave out spin–orbit coupling.", "The remaining notes are on the crystal's structure and ground state.", "A partly filled 5f shell has several states in r²SCAN, and a calculation can end in one that is up to 0.1 eV per atom above the lowest, with another gap and another ranking of the magnetic orders.", "r²SCAN puts the filled 5f levels of plutonium too high and the empty ones too low, so the real gap may be much wider than r²SCAN's.", "r²SCAN+rVV10 can choose the wrong magnetic order, or give one to a crystal that really has none."], "caution": "The crystal's structure or ground state is in some doubt; see the notes after the results.", "structure": {"cell": {"a": 4.173, "b": 13.334, "c": 10.767}, "sites": [["Na", "4c", 0, 0.249, 0.25], ["Ag", "4c", 0, 0.5371, 0.25], ["Pu", "4a", 0, 0, 0], ["Se", "4c", 0, 0.9159, 0.25], ["Se", "8f", 0, 0.361, 0.5484]], "relaxed_in": "r²SCAN+rVV10", "starting_structure": "a calculated one from the Open Quantum Materials Database"}, "values": {"mean_charges_e": {"Na": 0.88, "Ag": 0.14, "Pu": 1.79, "Se": -0.94}, "mean_basin_volumes_Å3": {"Na": 10.7, "Ag": 20.6, "Pu": 19.8, "Se": 32.9}}, "ground_state": {"method": "r²SCAN+rVV10", "program": "our DFT code", "energy_above_hull_meV_per_atom": 35, "magnetic_order": "antiferromagnetic"}, "notes_on_the_results": {"notes": ["The remaining notes are on the crystal's structure and ground state.", "The ground state's moments on plutonium are the spins alone, without the orbital moments that spin–orbit coupling brings. The real moments on plutonium, and their order, may be quite different, or they may vanish.", "The ground state's band edges weren't searched for again with spin–orbit coupling, so its gap with that may be too wide."]}, "run_times": {"this_property": ["Our DFT code, r²SCAN+rVV10 single point with Bader charges (24 atoms, 72 k-points, spin-polarised): 2.1 min on 16 vCPUs (Intel Xeon)."]}}